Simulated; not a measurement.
{"formula": "Cu3Sc2(SeO3)6", "space_group": "P2_1/c", "property": "relaxed structure and formation energy", "method": {"name": "r²SCAN+U (U = 3 eV on Cu)", "program": "dft", "known_error": "On oxides, oxysalts and halides of mono- and divalent Cu in our tests, each left out of the fit of its elements' energies, it missed measured formation enthalpies by 0.02 eV per atom on average. Its competing phases and elements may have used any of our builds. Put on one zero, their energies agreed within 0.13 meV per atom in nine of ten, but about one magnetic run in fifty ended in another state."}, "notes": ["A learned potential took the relaxation's first steps, and DFT finished it. No distortion of lower symmetry was looked for, except any that an order of spins or orbitals brings, so the crystal may be unstable against one.", "The hull is built from a list of measured and predicted phases of these elements, in the same method. Most of those were relaxed by a learned potential and then loosely by DFT, which in a few left the potential's cell as it was.", "The energies of the metals with a U, and of O₂, F₂ and Cl₂, each have a shift that is fitted to measured formation enthalpies.", "A label such as Cu1 counts that element's sites, in the structure's order.", "Our list of phases has no other structure of this formula, so none was compared.", "Its gap is called direct or indirect in the zone of the magnetic cell, which is twice as large as the crystal's primitive cell and folds its bands.", "In our tests on ten oxides and oxychlorides of divalent Cu, the gap in r²SCAN with a U missed measured ones by 0.4 eV on average, and was from 1.0 too narrow to 0.4 too wide.", "r²SCAN+U can choose the wrong magnetic order, or give one to a crystal that really has none."], "caution": "Some of these results are doubtful; see the notes after them.", "values": {"formation_energy_eV_per_atom": -1.438, "energy_above_hull_meV_per_atom": 0, "band_gap_eV": 1.89, "gap_is_direct": true, "least_direct_gap_eV": 1.89, "density_g_per_cm3": 4.18, "volume_Å3_per_atom": 14.28, "magnetic_order": "antiferromagnetic", "kind_of_order_is_decided_in_this_method": true, "net_moment_μB_per_formula_unit": 0.0, "dimensions_of_bonding": 3, "is_polar": false, "nearest_neighbours_Å": {"Se–O": 1.67, "Cu–O": 1.92, "Sc–O": 2.05}, "neighbours": {"Cu1": "4 O at 1.97 Å [CuO₄ square]", "Cu2": "5 O (4 at 1.92 to 1.99 and 1 at 2.27 Å)", "Sc": "6 O at 2.05 to 2.23 Å [ScO₆ octahedron, angles 83 to 97°]", "Se1, Se2 and Se3": "3 O at 1.67 to 1.75 Å [SeO₃ trigonal pyramid]", "O1, O2, O7 and O8": "1 Se at 1.67 to 1.70 Å and 1 Sc at 2.05 to 2.12 Å (Se–O–Sc 124 to 135°)", "O3": "1 Se at 1.75 Å, 1 Cu at 1.97 Å (Se–O–Cu 126°) and 1 Sc at 2.23 Å", "O4 and O5": "1 Se at 1.73 Å and 2 Cu at 1.96 to 1.99 Å", "O6": "1 Se at 1.70 Å and 1 Cu at 1.92 Å (Se–O–Cu 134°)", "O9": "1 Se at 1.71 Å, 1 Sc at 2.15 Å and 1 Cu at 2.27 Å"}, "shortest_distances_of_other_pairs_Å": {"Cu–Cu": 3.08, "Cu–Sc": 3.53}, "lowest_mixture_of_other_formulas": [{"formula": "CuSeO3", "space_group": "Pbca", "share_of_atoms": 0.517, "formation_energy_eV_per_atom": -0.882, "structure_is_from": "the Materials Project"}, {"formula": "Sc2(SeO3)3", "space_group": "P6_3/m", "share_of_atoms": 0.483, "formation_energy_eV_per_atom": -2.033, "structure_is_from": "the Materials Project"}], "energy_above_that_mixture_meV_per_atom": -1}, "structure": {"cell": {"a": 5.532, "b": 19.448, "c": 9.285, "beta": 124}, "sites": [["Cu", "2a", 0, 0, 0], ["Cu", "4e", 0.2922, 0.0112, 0.676], ["Sc", "4e", 0.2715, 0.1539, 0.2416], ["Se", "4e", 0.0283, 0.7202, 0.052], ["Se", "4e", 0.2338, 0.5911, 0.8543], ["Se", "4e", 0.4283, 0.613, 0.4774], ["O", "4e", 0.0113, 0.7103, 0.2284], ["O", "4e", 0.0658, 0.1958, 0.9935], ["O", "4e", 0.0864, 0.5766, 0.3959], ["O", "4e", 0.124, 0.5365, 0.9542], ["O", "4e", 0.2956, 0.5332, 0.7365], ["O", "4e", 0.3327, 0.0554, 0.8732], ["O", "4e", 0.3943, 0.7237, 0.1471], ["O", "4e", 0.4198, 0.1043, 0.4805], ["O", "4e", 0.4771, 0.5901, 0.3169]], "relaxed_in": "r²SCAN+U (U = 3 eV on Cu)", "before_relaxation": {"source": "a guess, made by putting other elements into another crystal's structure, and relaxing or resizing it with learned potentials", "space_group": "P2_1/c", "cell": {"a": 5.562, "b": 19.447, "c": 9.311, "beta": 123.94}, "sites": [["Cu", "2a", 0, 0, 0], ["Cu", "4e", 0.2964, 0.0134, 0.6747], ["Sc", "4e", 0.2734, 0.1547, 0.2378], ["Se", "4e", 0.0402, 0.7205, 0.0597], ["Se", "4e", 0.2264, 0.5889, 0.8525], ["Se", "4e", 0.4233, 0.6137, 0.4785], ["O", "4e", 0.0071, 0.7105, 0.23], ["O", "4e", 0.0627, 0.1959, 0.9901], ["O", "4e", 0.083, 0.5767, 0.3969], ["O", "4e", 0.1212, 0.5299, 0.9491], ["O", "4e", 0.3009, 0.5326, 0.7357], ["O", "4e", 0.3376, 0.0555, 0.873], ["O", "4e", 0.4057, 0.7275, 0.1635], ["O", "4e", 0.4357, 0.1061, 0.4809], ["O", "4e", 0.4698, 0.5919, 0.3175]]}}, "notes_on_the_results": {"notes": ["Through its 4 O, Cu1 shares corners with 2 Cu (Cu–O–Cu 116°), 2 Sc and 4 Se. Through its 5 O, Cu2 shares an edge with 1 Cu, and corners with 1 Cu (Cu–O–Cu 116°), 1 Sc and 5 Se. Through its 6 O, Sc shares corners with 2 Cu and 6 Se. Through its 3 O, Se1 shares corners with 3 Sc. Through its 3 O, Se2 shares corners with 4 Cu and 1 Sc. Through its 3 O, Se3 shares corners with 3 Cu and 2 Sc.", "The formation energy is relative to Cu's fitted energy, hcp Sc (ferromagnetic in r²SCAN, unlike the real metal; the moments lower that metal by about 40 meV per Sc atom), trigonal Se and O₂'s fitted energy.", "The relaxed crystal is itself among the listed phases, one built by analogy with a form of Cu₃In₂Se₆O₁₈.", "Occupations of the d shells' natural orbitals, out of 1 for each spin, with U = 3 eV on Cu: Cu1, majority 1.00 × 2, 0.99 × 3 and minority 1.00 × 2, 0.99 × 2, 0.32; Cu2, majority 1.00 × 2, 0.99 × 3 and minority 1.00 × 2, 0.99 × 2, 0.30.", "The electrons with a U may settle in several states, and this is the lowest that a search found in this cell."]}, "run_times": {"relaxation_and_ground_state": ["The learned potential PET-MAD, first guess at the structure, which DFT may not use (58 atoms): 19 s on 4 vCPUs (AMD EPYC).", "r²SCAN+U single point, 30 runs: from 15 s (58 atoms, 12 k-points, light settings) to 9.5 min (116 atoms, 24 k-points, spin-polarised) on 16 vCPUs, summing to 48 min.", "r²SCAN+U search for the lowest filling of the orbitals, 2 runs (spin-polarised, light settings): 6.7 min (116 atoms, 4 k-points) and 7.7 min (58 atoms, 6 k-points) on 16 vCPUs (Intel Xeon).", "r²SCAN+U relaxation, 3 runs (spin-polarised): from 82 s (116 atoms, 6 k-points, 6 steps) to 97 s (58 atoms, 12 k-points, 6 steps) on 16 vCPUs, summing to 4.5 min.", "r²SCAN+U single point with band energies, 2 runs (116 atoms, 24 k-points, spin-polarised): 6.2 min (bands at 29 k-points) and 9.2 min (bands at 5 k-points) on 16 vCPUs.", "Together these used 22 vCPU-hours."]}}